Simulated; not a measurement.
{"formula": "RbZnRuBr6", "space_group": "P312", "property": "magnetic ground state among collinear orders", "method": {"name": "r²SCAN+rVV10", "program": "dft", "known_error": "On insulators without a U in our tests, it told rightly whether a magnet has a net moment or is an antiferromagnet in 124 of 135, missed measured ordered moments by 0.4 μB on average, and gave an order to 9 of 22 that really have none. Its competing phases and elements may have used any of our builds. Put on one zero, their energies agreed within 0.13 meV per atom in nine of ten, but about one magnetic run in fifty ended in another state."}, "notes": ["The moments are spins alone, and a site's is that within a sphere whose radius is about 0.4 of its atom's shortest bond. That holds only a third to three quarters of a 4d or 5d ion's spin.", "Without a U, the gap in r²SCAN+rVV10 of a compound with moments on an open d shell can be several times too narrow."], "caution": "Some of these results are doubtful; see the notes after them.", "structure": {"cell": {"a": 6.599, "c": 7.611}, "sites": [["Rb", "1a", 0, 0, 0], ["Zn", "1d", "1/3", "2/3", 0.5], ["Ru", "1f", "2/3", "1/3", 0.5], ["Br", "6l", 0.3716, 0.0105, 0.3088]], "relaxed_in": "r²SCAN+rVV10", "starting_structure": "a calculated one from the Alexandria database"}, "values": {"magnetic_order": "ferromagnetic", "kind_of_order_is_decided_in_this_method": false, "net_moment_μB_per_formula_unit": 1.0, "magnetisation_T": 0.041, "site_moments_μB": {"Ru": 0.75, "Br": [0.04, 0.0]}, "list_of_orders_from_another_structure_or_filling": [{"order": "spins opposed in none of the Ru–Ru pairs at 6.59 Å and all at 7.61 Å", "energy_meV_per_magnetic_atom": -0.1}, {"order": "parallel spins", "energy_meV_per_magnetic_atom": 0}, {"order": "spins opposed in half of the Ru–Ru pairs at 6.59 Å and none at 7.61 Å", "energy_meV_per_magnetic_atom": 1.2}, {"order": "spins opposed in all of the Ru–Ru pairs at 6.59 Å and all at 7.61 Å", "energy_meV_per_magnetic_atom": 1.8}]}, "ground_state": {"method": "r²SCAN+rVV10", "program": "dft", "energy_above_hull_meV_per_atom": 64}, "notes_on_the_results": {"notes": ["By their coarse meshes of k-points, the list's energies can be several meV off.", "The runs in the list of orders had another structure, spin state or filling of the orbitals than the ground state, so their energies don't measure the coupling of its spins.", "The magnetic order is undecided, since the lowest states are too close to rank with confidence. One of them has opposed spins and no net moment, and the values are for another.", "No state is clearly lower than this one, of those found from 13 collinear starts. The list's distances and energies, per Ru, are from rougher runs with fewer k-points, on one structure close to the final one. With the two compared states relaxed and with the full k-points, the best other state lies 0.1 meV per Ru lower. That is so slight that parallel spins are shown by convention. In the rougher runs, an opposed order at +1.2 meV per Ru has a gap in r²SCAN+rVV10 that is 0.15 eV wider than parallel spins'. The list leaves out further states, from +2.0 up.", "Parallel spins gain 117 meV per Ru on leaving the crystal's symmetry, under which the electrons share a degenerate level's orbitals equally. That comes from filling some of those orbitals rather than others, together with the distortion, and mostly from the filling if the atoms hardly move.", "A distortion to a lower symmetry strains the crystal by up to 0.8% and shifts atoms by up to 0.03 Å, which is averaged out in the structure that is given. Before that averaging, Ru has 6 Br (2 at 2.48, 2 at 2.52 and 2 at 2.53 Å).", "The ground state leaves out spin–orbit coupling, which is strong on Ru, and can change or remove the moments, and with them the order and any gap."]}}